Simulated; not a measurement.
{"series": "Crystals in P-62m with 3 Al, 1+2 Ni and 3 X in the primitive cell: Hall coefficients", "what_changes": "the element X, and at times its site or the structure's type", "about": "These values are gathered from the members' own records, and the series may have further members that aren't given here. A pair of members is compared in the methods that have both. The methods disagree on it if two put it in opposite orders, each by more than any stated margin, and it's otherwise too close to tell if one is within that margin. Signs are counted likewise. A percentage is null where the mean size is within the margin. Agreement between methods doesn't show that they're right.", "quantities": [{"quantity": "the mean weak-field Hall coefficient at 295 K, for equal mean free paths, in 1e-10 m³/C", "methods_and_checks": ["Plane-wave PAW DFT, on perfect crystals at zero pressure, some of which may really be disordered, or stable only at another pressure or temperature. The main method is r²SCAN. Every method takes the main one's 0 K lattice. The transport is semiclassical, and the scattering isn't calculated: all states are assumed to have equal paths. The mean is a third of the Hall tensor's trace, and is negative for electrons. Our Hall coefficients missed their lab check, which was fixed beforehand for equal paths. In 15 nonmagnetic compounds at room temperature, two of them silicides and none an aluminide, the main method's differed from the measured ones by a median 59%, with one sign wrong, and 5 of 14 elements' signs were wrong too. For equal times the compounds' differed by 57%, with no sign wrong. With the phonons' own scattering they differed by 39%, with no sign wrong, in the 14 that gave a value. Most of the measurements are of films or were read off figures, and three doubtful ones were left out. Other studies of three of our worst misses, which we looked for only afterwards, differ from those used by up to tenfold and lie nearer to ours, so these figures may overstate our errors up to twofold."], "members": [{"member": "YNiAl (P-62m)", "note": "In HSE06 the program warned of a possible lower state, with a gap or unpaired spins, though true metals can get that warning too. None was searched for. For a field along at least one axis, the Hall coefficient's sign depends on the scattering. In r²SCAN its bands' parts of the mean Hall coefficient for equal paths nearly cancel, so unequal scattering could change even its sign. In r²SCAN its ρλ differs 2.3-fold between directions, so a polycrystal's Hall coefficient can lie far from this mean. In r²SCAN and PBEsol the Hall tensor's terms change sharply with energy, which our row of energies may not resolve, so at 295 K it may be 10% off or more.", "r²SCAN": 0.397, "PBEsol": 0.486, "LAK": 0.374, "HSE06": 0.781, "r²SCAN with spin–orbit coupling": 0.441}, {"member": "ZrNiAl (P-62m)", "note": "In HSE06 the program warned of a possible lower state, with a gap or unpaired spins, though true metals can get that warning too. None was searched for. In r²SCAN its ρλ differs 11-fold between directions, so a polycrystal's Hall coefficient can lie far from this mean.", "r²SCAN": 24.1, "PBEsol": 17.0, "LAK": 34.6, "HSE06": 21.2, "r²SCAN with spin–orbit coupling": 23.5}, {"member": "LuNiAl (P-62m)", "note": "In HSE06 the program warned of a possible lower state, with a gap or unpaired spins, though true metals can get that warning too. None was searched for. For a field along at least one axis, the Hall coefficient's sign depends on the scattering. In r²SCAN its bands' parts of the mean Hall coefficient for equal paths nearly cancel, so unequal scattering could change even its sign. In r²SCAN its ρλ differs 2.4-fold between directions, so a polycrystal's Hall coefficient can lie far from this mean.", "r²SCAN": 0.593, "PBEsol": 1.22, "LAK": 0.318, "HSE06": 1.06, "r²SCAN with spin–orbit coupling": 0.811}, {"member": "HfNiAl (P-62m)", "note": "In HSE06 the program warned of a possible lower state, with a gap or unpaired spins, though true metals can get that warning too. None was searched for. In r²SCAN its ρλ differs 12-fold between directions, so a polycrystal's Hall coefficient can lie far from this mean.", "r²SCAN": 35.4, "PBEsol": 29.8, "LAK": 37.4, "HSE06": 48.2, "r²SCAN with spin–orbit coupling": 24.2}], "agreement": {"margin": 0.05, "all methods": {"on_each_member's_sign": {"agree": 4, "disagree": 0}, "on_each_pair's_order": {"agree": 5, "disagree": 1}}, "PBEsol against r²SCAN": {"on_each_member's_sign": {"agree": 4, "disagree": 0}, "on_each_pair's_order": {"agree": 6, "disagree": 0}, "mean_difference": -3.0, "mean_absolute_difference_as_percent_of_the_mean_size": 22.2, "mean_absolute_difference_in_changes_between_members_as_percent_of_their_mean_size": 22.5}, "LAK against r²SCAN": {"on_each_member's_sign": {"agree": 4, "disagree": 0}, "on_each_pair's_order": {"agree": 5, "disagree": 1}, "mean_difference": 3.05, "mean_absolute_difference_as_percent_of_the_mean_size": 21.2, "mean_absolute_difference_in_changes_between_members_as_percent_of_their_mean_size": 26.7}, "HSE06 against r²SCAN": {"on_each_member's_sign": {"agree": 4, "disagree": 0}, "on_each_pair's_order": {"agree": 6, "disagree": 0}, "mean_difference": 2.69, "mean_absolute_difference_as_percent_of_the_mean_size": 27.4, "mean_absolute_difference_in_changes_between_members_as_percent_of_their_mean_size": 36.7}, "r²SCAN with spin–orbit coupling against r²SCAN": {"on_each_member's_sign": {"agree": 4, "disagree": 0}, "on_each_pair's_order": {"agree": 6, "disagree": 0}, "mean_difference": -2.88, "mean_absolute_difference_as_percent_of_the_mean_size": 19.9, "mean_absolute_difference_in_changes_between_members_as_percent_of_their_mean_size": 27.2}}}, {"quantity": "the mean weak-field Hall coefficient at 295 K, for equal relaxation times, in 1e-10 m³/C", "methods_and_checks": ["Plane-wave PAW DFT, on perfect crystals at zero pressure, some of which may really be disordered, or stable only at another pressure or temperature. The main method is r²SCAN. Every method takes the main one's 0 K lattice. The transport is semiclassical, and the scattering isn't calculated: all states are assumed to have equal times. The mean is a third of the Hall tensor's trace, and is negative for electrons. Our Hall coefficients missed their lab check, which was fixed beforehand for equal paths. In 15 nonmagnetic compounds at room temperature, two of them silicides and none an aluminide, the main method's differed from the measured ones by a median 59%, with one sign wrong, and 5 of 14 elements' signs were wrong too. For equal times the compounds' differed by 57%, with no sign wrong. With the phonons' own scattering they differed by 39%, with no sign wrong, in the 14 that gave a value. Most of the measurements are of films or were read off figures, and three doubtful ones were left out. Other studies of three of our worst misses, which we looked for only afterwards, differ from those used by up to tenfold and lie nearer to ours, so these figures may overstate our errors up to twofold."], "members": [{"member": "YNiAl (P-62m)", "note": "In HSE06 the program warned of a possible lower state, with a gap or unpaired spins, though true metals can get that warning too. None was searched for. For a field along at least one axis, the Hall coefficient's sign depends on the scattering. In r²SCAN its bands' parts of the mean Hall coefficient for equal paths nearly cancel, so unequal scattering could change even its sign. In r²SCAN its ρλ differs 2.3-fold between directions, so a polycrystal's Hall coefficient can lie far from this mean. In r²SCAN and PBEsol the Hall tensor's terms change sharply with energy, which our row of energies may not resolve, so at 295 K it may be 10% off or more.", "r²SCAN": 1.57, "PBEsol": 1.96, "LAK": 1.34, "HSE06": 1.61, "r²SCAN with spin–orbit coupling": 1.63}, {"member": "ZrNiAl (P-62m)", "note": "In HSE06 the program warned of a possible lower state, with a gap or unpaired spins, though true metals can get that warning too. None was searched for. In r²SCAN its ρλ differs 11-fold between directions, so a polycrystal's Hall coefficient can lie far from this mean.", "r²SCAN": 14.7, "PBEsol": 11.1, "LAK": 17.7, "HSE06": 14.0, "r²SCAN with spin–orbit coupling": 13.8}, {"member": "LuNiAl (P-62m)", "note": "In HSE06 the program warned of a possible lower state, with a gap or unpaired spins, though true metals can get that warning too. None was searched for. For a field along at least one axis, the Hall coefficient's sign depends on the scattering. In r²SCAN its bands' parts of the mean Hall coefficient for equal paths nearly cancel, so unequal scattering could change even its sign. In r²SCAN its ρλ differs 2.4-fold between directions, so a polycrystal's Hall coefficient can lie far from this mean.", "r²SCAN": 1.65, "PBEsol": 2.14, "LAK": 1.35, "HSE06": 1.74, "r²SCAN with spin–orbit coupling": 1.93}, {"member": "HfNiAl (P-62m)", "note": "In HSE06 the program warned of a possible lower state, with a gap or unpaired spins, though true metals can get that warning too. None was searched for. In r²SCAN its ρλ differs 12-fold between directions, so a polycrystal's Hall coefficient can lie far from this mean.", "r²SCAN": 23.6, "PBEsol": 18.9, "LAK": 28.5, "HSE06": 17.8, "r²SCAN with spin–orbit coupling": 14.1}], "agreement": {"margin": 0.05, "all methods": {"on_each_member's_sign": {"agree": 4, "disagree": 0}, "on_each_pair's_order": {"agree": 5, "disagree": 0, "too_close_to_tell": 1}}, "PBEsol against r²SCAN": {"on_each_member's_sign": {"agree": 4, "disagree": 0}, "on_each_pair's_order": {"agree": 6, "disagree": 0}, "mean_difference": -1.86, "mean_absolute_difference_as_percent_of_the_mean_size": 22.1, "mean_absolute_difference_in_changes_between_members_as_percent_of_their_mean_size": 24.7}, "LAK against r²SCAN": {"on_each_member's_sign": {"agree": 4, "disagree": 0}, "on_each_pair's_order": {"agree": 5, "disagree": 0, "too_close_to_tell": 1}, "mean_difference": 1.84, "mean_absolute_difference_as_percent_of_the_mean_size": 20.3, "mean_absolute_difference_in_changes_between_members_as_percent_of_their_mean_size": 23.8}, "HSE06 against r²SCAN": {"on_each_member's_sign": {"agree": 4, "disagree": 0}, "on_each_pair's_order": {"agree": 6, "disagree": 0}, "mean_difference": -1.59, "mean_absolute_difference_as_percent_of_the_mean_size": 16.0, "mean_absolute_difference_in_changes_between_members_as_percent_of_their_mean_size": 23.3}, "r²SCAN with spin–orbit coupling against r²SCAN": {"on_each_member's_sign": {"agree": 4, "disagree": 0}, "on_each_pair's_order": {"agree": 6, "disagree": 0}, "mean_difference": -2.52, "mean_absolute_difference_as_percent_of_the_mean_size": 25.9, "mean_absolute_difference_in_changes_between_members_as_percent_of_their_mean_size": 38.3}}}, {"quantity": "the transverse magnetoresistance at 295 K, in 10 T and for a path of 10 nm, in %", "methods_and_checks": ["Plane-wave PAW DFT, on perfect crystals at zero pressure, some of which may really be disordered, or stable only at another pressure or temperature. The main method is r²SCAN. Every method takes the main one's 0 K lattice. The transport is semiclassical, and the scattering isn't calculated: all states are assumed to have equal paths. It's a mean over three axes at right angles, and has no lab check."], "members": [{"member": "YNiAl (P-62m)", "note": "In HSE06 the program warned of a possible lower state, with a gap or unpaired spins, though true metals can get that warning too. None was searched for.", "r²SCAN": 2.2, "PBEsol": 2.0, "LAK": 2.4, "HSE06": 1.9, "r²SCAN with spin–orbit coupling": 2.2}, {"member": "ZrNiAl (P-62m)", "note": "In HSE06 the program warned of a possible lower state, with a gap or unpaired spins, though true metals can get that warning too. None was searched for.", "r²SCAN": 0.84, "PBEsol": 0.75, "LAK": 1.0, "HSE06": 0.49, "r²SCAN with spin–orbit coupling": 0.93}, {"member": "LuNiAl (P-62m)", "note": "In HSE06 the program warned of a possible lower state, with a gap or unpaired spins, though true metals can get that warning too. None was searched for.", "r²SCAN": 2.6, "PBEsol": 2.5, "LAK": 2.5, "HSE06": 2.3, "r²SCAN with spin–orbit coupling": 2.4}, {"member": "HfNiAl (P-62m)", "note": "In HSE06 the program warned of a possible lower state, with a gap or unpaired spins, though true metals can get that warning too. None was searched for.", "r²SCAN": 1.2, "PBEsol": 1.2, "LAK": 1.2, "HSE06": 1.5, "r²SCAN with spin–orbit coupling": 1.2}], "agreement": {"margin": 0.01, "all methods": {"on_each_member's_sign": {"agree": 4, "disagree": 0}, "on_each_pair's_order": {"agree": 6, "disagree": 0}}, "PBEsol against r²SCAN": {"on_each_member's_sign": {"agree": 4, "disagree": 0}, "on_each_pair's_order": {"agree": 6, "disagree": 0}, "mean_difference": -0.0975, "mean_absolute_difference_as_percent_of_the_mean_size": 5.7, "mean_absolute_difference_in_changes_between_members_as_percent_of_their_mean_size": 9.7}, "LAK against r²SCAN": {"on_each_member's_sign": {"agree": 4, "disagree": 0}, "on_each_pair's_order": {"agree": 6, "disagree": 0}, "mean_difference": 0.065, "mean_absolute_difference_as_percent_of_the_mean_size": 6.7, "mean_absolute_difference_in_changes_between_members_as_percent_of_their_mean_size": 16.9}, "HSE06 against r²SCAN": {"on_each_member's_sign": {"agree": 4, "disagree": 0}, "on_each_pair's_order": {"agree": 6, "disagree": 0}, "mean_difference": -0.163, "mean_absolute_difference_as_percent_of_the_mean_size": 18.3, "mean_absolute_difference_in_changes_between_members_as_percent_of_their_mean_size": 31.1}, "r²SCAN with spin–orbit coupling against r²SCAN": {"on_each_member's_sign": {"agree": 4, "disagree": 0}, "on_each_pair's_order": {"agree": 6, "disagree": 0}, "mean_difference": -0.0275, "mean_absolute_difference_as_percent_of_the_mean_size": 4.2, "mean_absolute_difference_in_changes_between_members_as_percent_of_their_mean_size": 13.9}}}]}